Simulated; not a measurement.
{"formula": "CuAmBr6", "space_group": "C2/m", "property": "orbital make-up of the electronic states", "method": {"name": "r²SCAN+U+rVV10 (U = 3 eV on Cu), with Löwdin's projections of the states", "program": "our DFT code", "known_error": "In our tests on eleven compounds of Cr to Ni, VASP's U, which acts on other orbitals than our DFT code's, gave the d states 1 to 9 points more of the valence edge, in one made the lowest empty state another band's, and moved the d states' centre up by up to 0.4 eV and the anion's p down by up to 0.6 in the five where those were compared, while another choice of orbitals often changes a share by 10 to 60% of itself."}, "notes": ["Our DFT code projects the states on free atoms' orbitals, made orthogonal by Löwdin's method, and our own script averages over energy, so counts and shares are approximate.", "A shell's centre is the mean energy of the middle 80% of its filled states, over all its element's atoms, and its marks are the means around their 10% and 90% points. Its count includes its share of the bonds, so a formally empty shell has one too.", "Energies are from the Fermi level, and states are counted down to −12 eV, or −17 for Am 6d and Br 4p. A shell may have gaps between its marks, so its centre is a mean and needn't be a level. Weight in a distant band can pull a mark far out, and the centre too.", "The U lowers the filled states of the shell that it acts on and raises the empty ones, so these figures depend on its size.", "In reality the 5f states of Am are much changed by spin–orbit coupling and by correlation, which are left out, so their figures are only a rough guide.", "Densities of states are of both spins, and are converged to about 5%, except beside narrow peaks and in dips. Those at the Fermi level are averaged over about 0.1 eV, so beside a steep edge they take in its tail.", "The rest of the states lies in shells that aren't named, such as most elements' outer s, or in no orbital, as between the atoms. Most metals' empty p shells aren't projected on, so their neighbours' counts and shares take in part of that weight.", "The d shell of Am is wide enough to take in part of the neighbours' states, so its weight in the filled states and at the Fermi level can be too high.", "These states are calculated without spin–orbit coupling, which would split Br 4p.", "The remaining notes are on the crystal's structure and ground state.", "Nearly all the compounds of Am from which the hull is built are copies of like elements' compounds, so a missing competing phase is likelier than usual.", "A partly filled 5f shell has several states in r²SCAN, and a calculation can end in one that is up to 0.1 eV per atom above the lowest, with another gap and another ranking of the magnetic orders. In our tests against measurement, r²SCAN bound trivalent americium too weakly, by about 0.8 eV for each Am atom, and tetravalent by 0.4. So it can make americium divalent where it really isn't.", "The ground state's moments on americium are the spins alone, without the orbital moments that spin–orbit coupling brings. In trivalent americium, the usual kind, the orbital moment cancels the spin, so americium may really have no moment.", "r²SCAN puts the filled 5f levels of americium too high and the empty ones too low, which can close a gap, and then makes its magnetic order unreliable.", "The ground state's two gaps alone don't show whether spin–orbit coupling has inverted the bands.", "r²SCAN+U+rVV10 can choose the wrong magnetic order, or give one to a crystal that really has none."], "caution": "The crystal's structure or ground state is in some doubt; see the notes after the results.", "structure": {"cell": {"a": 6.988, "b": 11.061, "c": 6.674, "beta": 110.91}, "sites": [["Cu", "2a", 0, 0, 0], ["Am", "2d", 0, 0.5, 0.5], ["Br", "4i", 0.2627, 0, 0.743], ["Br", "8j", 0.2092, 0.1606, 0.2291]], "relaxed_in": "r²SCAN+U+rVV10 (U = 3 eV on Cu)", "starting_structure": "a guess, made by putting other elements into a known structure and scaling its cell"}, "values": {"filled_shells": {"Cu 3d": {"electrons_per_atom": 9.5, "centre_eV": -3.71, "lower_mark_eV": -4.9, "upper_mark_eV": -2.1}, "Am 6d": {"electrons_per_atom": 2.1, "centre_eV": null, "lower_mark_eV": null, "upper_mark_eV": -1.5}, "Am 5f": {"electrons_per_atom": 6.2, "centre_eV": -1.45, "lower_mark_eV": -2.2, "upper_mark_eV": -0.7}, "Br 4p": {"electrons_per_atom": 5.2, "centre_eV": -2.0, "lower_mark_eV": -3.8, "upper_mark_eV": -0.7}}, "states_at_the_fermi_level_per_eV_per_atom": 0.18, "mean_states_per_eV_per_atom_in_ranges_from_the_fermi_level": {"−1.5 to 0 eV": 1.32, "−0.3 to 0 eV": 0.16, "0 to 0.3 eV": 0.57, "0 to 1.5 eV": 0.25}, "shares_at_the_fermi_level_percent": {"Br 4p": 49, "Am 5f": 48, "Cu 3d": 1, "the rest": 1}, "states_at_the_fermi_level_per_eV_per_atom_of_its_element": {"Cu 3d": 0.009, "Am 6d": 0.004, "Am 5f": 0.7, "Br 4p": 0.12}}, "ground_state": {"method": "r²SCAN+U+rVV10", "program": "our DFT code", "energy_above_hull_meV_per_atom": 99, "magnetic_order": "ferrimagnetic"}, "notes_on_the_results": {"notes": ["Part of Am 6d lies far down, among the s bands, which pull its lower mark down to −14.5 eV, and can pull its centre too, which comes out at −5.07 eV, so neither is given as a value.", "Within 1.5 eV of the Fermi level the density of states, per eV and atom and averaged over about 0.1 eV, is highest (2.07) at −1.45 eV. It stays above half of that from −2.48 to −0.48 eV, which reaches beyond those 1.5 eV. Within 1.5 eV of the Fermi level it is lowest (0.000) at the upper end of that range.", "The remaining notes are on the crystal's structure and ground state.", "The electrons with a U may settle in several states, and this is the lowest that a search found in this cell.", "The crystal comes out as a metal with its U, which suits insulators: a U favours moments, and an order of charges or orbitals that would open a gap can be missed."]}, "run_times": {"this_property": ["Our DFT code, r²SCAN+U+rVV10 single point with density of states (8 atoms, 294 k-points, 1,584-point k-mesh for the density of states, spin-polarised): 2.3 min on 16 vCPUs (Intel Xeon)."]}}